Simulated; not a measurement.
{"formula": "V2Mo3Cr2", "space_group": "C2/m", "property": "electric field gradients and quadrupole couplings", "method": {"name": "r²SCAN", "program": "dft", "known_error": "In our tests on 74 crystals, none a known magnet or with a U, 83 quadrupole couplings lay typically 10% from the measured ones, but small ones can be far off, and in four salts with nearly degenerate d orbitals Fe's Mössbauer splittings were mostly 1.6 to 3 times too large."}, "notes": ["The gradients are for atoms at rest. Vzz is the tensor's principal value of largest size. A coupling is the size of eQVzz/h, for the isotope's tabulated quadrupole moment Q (Stone, IAEA, INDC(NDS)-0833, 2021). A site's number counts its element's sites in the structure's order.", "The gradients are those of the magnetic state, whose order, uneven filling of the orbitals or slight distortion can give a site a gradient or an asymmetry that the structure's symmetry forbids. Where it makes a site's atoms differ, the largest is given. An NQR line leaves out the hyperfine field of that order, which would split it.", "The remaining notes are on the crystal's structure and ground state.", "r²SCAN puts the magnetic metals Cr, Fe and Co too low in energy beside many of their compounds, so one that has been made can seem unstable, most of all where that element is among its competing phases.", "r²SCAN can give a metal moments that are too large, or that the real one lacks, and can choose the wrong order."], "caution": "Some of these results are doubtful; see the notes after them.", "structure": {"cell": {"a": 9.585, "b": 3.045, "c": 6.863, "beta": 98.48}, "sites": [["V", "4i", 0.4279, 0, 0.2918], ["Mo", "2a", 0, 0, 0], ["Mo", "4i", 0.2858, 0, 0.8504], ["Cr", "4i", 0.1422, 0, 0.4317]], "relaxed_in": "r²SCAN", "starting_structure": "a calculated one from the Alexandria database"}, "values": {"sites": {"V": {"Vzz_1e21_V_per_m2": 0.56, "asymmetry": 0.09, "Vzz_axis": "at 39° to its shortest bond (to Cr)", "isotope": "51V", "quadrupole_coupling_size_MHz": 0.706, "highest_NQR_line_MHz": 0.151}, "Mo1": {"Vzz_1e21_V_per_m2": 1.23, "asymmetry": 0.18, "isotope": "95Mo", "quadrupole_coupling_size_MHz": 0.656, "highest_NQR_line_MHz": 0.195}, "Mo2": {"Vzz_1e21_V_per_m2": 0.69, "asymmetry": 0.58, "isotope": "95Mo", "quadrupole_coupling_size_MHz": 0.368, "highest_NQR_line_MHz": 0.104}, "Cr": {"Vzz_1e21_V_per_m2": -1.45, "asymmetry": 0.61, "isotope": "53Cr", "quadrupole_coupling_size_MHz": 5.27, "highest_NQR_line_MHz": 2.79}}}, "ground_state": {"method": "r²SCAN", "program": "dft", "energy_above_hull_meV_per_atom": 96, "magnetic_order": "antiferromagnetic"}, "notes_on_the_results": {"notes": ["At V, a coarser mesh of k-points changes the gradient by 6%.", "By Löwdin's projections, V's d orbitals hold 3.88 electrons, and dxy + dx²−y² − (dxz + dyz)/2 − dz² is +0.03, with z along the axis of Vzz. These counts move charge from anions to cations, so they compare only between sites with like neighbours, and to about 0.03 electron. A positive imbalance makes Vzz more positive, but uneven p orbitals, which aren't counted, often outweigh it.", "At Mo1, Mo2 and Cr, a coarser mesh of k-points may change the gradient by up to a quarter, or by 0.04 × 10²¹ V/m² where it is small."]}, "run_times": {"this_property": ["r²SCAN single point with electric field gradients, 2 runs (14 atoms, spin-polarised): 45 s (480 k-points) and 73 s (1,029 k-points) on 16 vCPUs (AMD EPYC).", "r²SCAN single point (14 atoms, 480 k-points, spin-polarised): 53 s on 16 vCPUs (AMD EPYC).", "Together these used 46 vCPU-minutes."]}}